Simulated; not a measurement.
{"formula": "Mg2Ag2Zn3", "space_group": "C2/m", "property": "relaxed structure and formation energy", "method": {"name": "r²SCAN", "program": "dft", "known_error": "On alloys and other crystals with few anions or none in our tests, it missed measured formation enthalpies by 0.05 eV per atom and volumes by 1.5% on average. Its competing phases and elements may have used any of our builds. Put on one zero, their energies agreed within 0.13 meV per atom in nine of ten, but about one magnetic run in fifty ended in another state."}, "notes": ["A learned potential took the relaxation's first steps, and DFT finished it. No distortion of lower symmetry was looked for, except any that an order of spins or orbitals brings, so the crystal may be unstable against one.", "The hull is built from a list of measured and predicted phases of these elements, in the same method. Most of those were relaxed by a learned potential and then loosely by DFT, which in a few left the potential's cell as it was.", "In our tests the cohesive energies of 22 transition metals missed by 0.4 eV per atom on average, and a compound carries its elements' errors in proportion.", "The states at the Fermi level are averaged over about 0.1 eV.", "A label such as Zn1 counts that element's sites, in the structure's order.", "The formation energy is relative to hcp Mg, fcc Ag and hcp Zn.", "Our list of phases has no other structure of this formula, so none was compared."], "values": {"formation_energy_eV_per_atom": -0.095, "energy_above_hull_meV_per_atom": 60, "cohesive_energy_eV_per_atom": 2.03, "band_gap_eV": 0.0, "states_at_fermi_level_per_eV_per_atom": 0.27, "unenhanced_sommerfeld_coefficient_mJ_per_K2_per_mol_of_atoms": 0.64, "density_g_per_cm3": 6.31, "volume_Å3_per_atom": 17.32, "magnetic_order": "none", "dimensions_of_bonding": 3, "is_polar": false, "nearest_neighbours_Å": {"Zn–Zn": 2.51, "Ag–Zn": 2.63, "Mg–Ag": 2.78}, "neighbours": {"Mg": "4 Ag (1 at 2.78, 2 at 2.88 and 1 at 2.91 Å), 8 Zn at 2.87 to 3.27 Å and 1 Mg at 3.35 Å", "Ag": "5 Zn (1 at 2.63, 2 at 2.65 and 2 at 2.71 Å), 4 Mg (1 at 2.78, 2 at 2.88 and 1 at 2.91 Å) and 1 Ag at 2.97 Å", "Zn1": "2 Zn at 2.58 Å, 4 Ag at 2.65 Å and 6 Mg (2 at 3.10 and 4 at 3.27 Å)", "Zn2": "2 Zn at 2.51 and 2.58 Å, 3 Ag (1 at 2.63 and 2 at 2.71 Å) and 5 Mg (1 at 2.87, 2 at 2.94 and 2 at 3.12 Å)"}, "lowest_mixture_of_other_formulas": [{"formula": "MgAgZn", "space_group": "Imma", "share_of_atoms": 0.462, "formation_energy_eV_per_atom": -0.17, "structure_is_by_analogy": true}, {"formula": "Mg2AgZn3", "space_group": "R-3m", "share_of_atoms": 0.396, "formation_energy_eV_per_atom": -0.176, "structure_is_from": "Alexandria"}, {"formula": "Ag6Zn7", "space_group": "R-3m", "share_of_atoms": 0.143, "formation_energy_eV_per_atom": -0.052, "structure_is_from": "Alexandria"}], "energy_above_that_mixture_meV_per_atom": 60}, "structure": {"cell": {"a": 9.226, "b": 4.383, "c": 6.415, "beta": 110.77}, "sites": [["Mg", "4i", 0.3559, 0, 0.2516], ["Ag", "4i", 0.3567, 0, 0.7983], ["Zn", "2a", 0, 0, 0], ["Zn", "4i", 0.1113, 0, 0.4304]], "relaxed_in": "r²SCAN", "before_relaxation": {"source": "a calculated one from the Alexandria database", "space_group": "C2/m", "cell": {"a": 9.2, "b": 4.436, "c": 6.573, "beta": 110.83}, "sites": [["Mg", "4i", 0.3586, 0, 0.2501], ["Ag", "4i", 0.3523, 0, 0.8017], ["Zn", "2a", 0, 0, 0], ["Zn", "4i", 0.1111, 0, 0.4271]]}}, "notes_on_the_results": {"notes": ["No lower state came from starting with parallel spins."]}, "run_times": {"relaxation_and_ground_state": ["The learned potential PET-MAD, first guess at the structure, which DFT may not use (7 atoms): 13 s on 4 vCPUs (AMD EPYC).", "r²SCAN single point, 4 runs (7 atoms): from 9 s (288 k-points, light settings) to 14 s (288 k-points, spin-polarised, light settings) on 4 vCPUs (AMD EPYC), summing to 47 s.", "r²SCAN single point (7 atoms, 800 k-points): 10 s on 16 vCPUs (AMD EPYC).", "r²SCAN relaxation, 2 runs (7 atoms): 9 s (324 k-points, 5 steps) and 17 s (800 k-points, 6 steps) on 16 vCPUs (AMD EPYC).", "r²SCAN single point with band energies (7 atoms, 405 k-points, bands at 482 k-points): 9 s on 16 vCPUs (AMD EPYC).", "Together these used 16 vCPU-minutes."]}}